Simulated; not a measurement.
{"formula": "CuSn2TeS3", "space_group": "R-3m", "property": "refractive index and optical absorption", "method": {"name": "r²SCAN+rVV10 by independent particles, moved to HSE06's gap, without excitons, local fields, phonons or spin–orbit coupling", "program": "dft", "known_error": "In our tests on 54 crystals with direct gaps over 1.2 eV, it missed the refractive index measured below the gap by 3% on average, while Abbe numbers were about a quarter too high, and absorption near the edge was often only half the measured."}, "notes": ["If p, d or f levels of Te form a band edge, spin–orbit coupling mixes them, which can brighten a weak or forbidden transition, though not one that parity forbids.", "The onsets share the error of HSE06's gap. In our tests on 80 compounds of Cu or Ag, HSE06 missed the measured gap by 0.35 eV on average, and was usually too narrow.", "Coordinates of k are in the reciprocal axes of the conventional cell.", "The remaining notes are on the crystal's structure and ground state.", "r²SCAN+rVV10 puts Cu's and Ag's filled d levels too high, so such a compound's gap is typically 0.6 to 1.1 eV too narrow, and can close."], "values": {"refractive_index_at_long_wavelengths": 3.31, "electronic_permittivity": 10.9, "refractive_index_at_589_nm": 3.4, "refractive_index_at_589_nm_by_polarisation": {"across c": 3.35, "along c": 3.5}, "birefringence_at_long_wavelengths": 0.232, "birefringence_at_589_nm": 0.147, "abbe_number": null, "onset_of_direct_absorption_at_1_per_μm_eV": 1.16, "onset_above_band_gap_eV": 0.69, "onset_of_direct_absorption_at_10_per_μm_eV": 1.45, "direct_absorption_at_589_nm_per_μm": 15, "efficiency_of_an_ideal_solar_cell_0.5_μm_thick_by_direct_absorption_percent": 8.1}, "structure": {"cell": {"a": 7.6, "c": 20.233}, "sites": [["Cu", "6c", 0, 0, 0.4336], ["Sn", "3a", 0, 0, 0], ["Sn", "9d", 0.5, 0, 0.5], ["Te", "6c", 0, 0, 0.2602], ["S", "18h", 0.1628, 0.8372, 0.0962]], "relaxed_in": "r²SCAN+rVV10", "starting_structure": "a calculated one from the Alexandria database"}, "ground_state": {"method": "r²SCAN+rVV10", "program": "dft", "energy_above_hull_meV_per_atom": 51, "magnetic_order": "none"}, "notes_on_the_results": {"notes": ["Every transition is moved up by 0.42 eV, which makes the least direct gap 1.00 eV, as in HSE06. The band gap in HSE06 is 0.47 eV, and without phonons nothing is absorbed between the two.", "The transition across r²SCAN+rVV10's least direct gap, at the zone-boundary point k = (0, 0, 1.5), is weak: its Kane energy 2|p|²/m is 0.15 eV, as a mean over polarisations (0.23 across c and 0.00 along c). That is summed over the 2 transitions within about 0.03 eV of the lowest. The first transition at that point whose mean Kane energy is 1 eV or more lies 0.81 eV higher.", "The polarisations' onsets lie close together: their spread, from where one reaches 1 per μm to where all do, is 0.05 eV.", "Up to 8 eV, the mean ε₂, smoothed by 0.1 eV, has peaks of 6.0 at 1.8 eV and 14 at 5.0 eV.", "Light of 589 nm lies above the direct gap, so the index there is the real part of a complex one, which we haven't tested and which can change fast with the wavelength. The mean index doesn't rise from 656 nm to 486, where it is 3.30 and 3.22, so it has no Abbe number.", "Sunlight (AM1.5G) offers 66.8 mA/cm² above the band gap of 0.47 eV, of which a film 500 nm thick on a mirror, with no reflection at its front, absorbs 43.1 by direct transitions. With only the radiative loss of a perfect absorber with that gap, a film's efficiency would be 8.1%. With so indirect a gap a real film also absorbs with a phonon's help, as silicon does, and could be far more efficient."]}, "run_times": {"this_property": ["HSE06 single point with band energies, 2 runs (14 atoms, 4×4×4 k-mesh, bands at 3 k-points): 45 to 51 s each on 16 vCPUs (AMD EPYC).", "HSE06 single point (14 atoms, 4×4×4 k-mesh): 82 s on 16 vCPUs (AMD EPYC).", "r²SCAN+rVV10 single point with independent-particle optics (14 atoms, 100 k-points, 144 bands, k·p interpolation between the k-points): 74 s on 4 vCPUs (AMD EPYC).", "r²SCAN+rVV10 single point with independent-particle optics (14 atoms, 100 k-points, 1 k-point for the optics, 21 empty bands): 44 s on 4 vCPUs (AMD EPYC).", "Together these used 55 vCPU-minutes."]}}